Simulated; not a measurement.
{"formula": "Na3USe4", "space_group": "Cmmm", "property": "magnetic ordering temperature, exchange couplings and magnons", "method": {"name": "r²SCAN+rVV10 fit to collinear orders' energies, with a classical Monte Carlo", "program": "The DFT code and UppASD 6.0.2", "known_error": "Our tests had too few crystals with such spins to give its error."}, "notes": ["The couplings are from the energies of collinear orders, with the relaxed crystal held. 16 runs were made, in cells of up to 32 atoms. The k-meshes have 24 to 60 points.", "The Curie–Weiss temperature is much rougher than an ordering temperature, and can have the wrong sign where couplings compete.", "With the same couplings, quantum spins S would have mean-field and Curie–Weiss temperatures (S + 1)/S times as large as these classical ones.", "The remaining notes are on the crystal's structure and ground state.", "A partly filled 5f shell has several states in r²SCAN, and a calculation can end in one that is up to 0.1 eV per atom above the lowest, with another gap and another ranking of the magnetic orders.", "The ground state's moments on uranium are the spins alone, without the orbital moments that spin–orbit coupling brings. The real moments on uranium, and their order, may be quite different, or they may vanish.", "r²SCAN puts the filled 5f levels of uranium too high and the empty ones too low, so the real gap may be much wider than r²SCAN's.", "With spin–orbit coupling a gap in r²SCAN+rVV10 is usually too narrow, so it needn't be nearer the real one than the gap without.", "r²SCAN+rVV10 can choose the wrong magnetic order, or give one to a crystal that really has none."], "caution": "Some of these results are doubtful; see the notes after them.", "structure": {"cell": {"a": 8.314, "b": 11.568, "c": 4.19}, "sites": [["Na", "2a", 0, 0, 0], ["Na", "4f", 0.25, 0.25, 0.5], ["U", "2b", 0.5, 0, 0], ["Se", "4h", 0.2711, 0, 0.5], ["Se", "4i", 0, 0.2695, 0]], "relaxed_in": "r²SCAN+rVV10", "starting_structure": "a calculated one, made by putting other elements into a structure from the Materials Project or the Crystallography Open Database and relaxing it with the learned potential PET-OMat"}, "values": {"neel_temperature_K": null}, "ground_state": {"method": "r²SCAN+rVV10", "program": "dft", "energy_above_hull_meV_per_atom": 27, "magnetic_order": "antiferromagnetic"}, "notes_on_the_results": {"notes": ["Those differ slightly, which adds to the error of any difference between the runs, and can by itself fail a check.", "Because of the f moments of U, none of the figures below is given as a value.", "They are fitted to E = −Σ J e·e over pairs of unit vectors, so a positive J favours parallel spins. There are 5 couplings, out to 8.4 Å, which take in those of longer bonds. Of the couplings, 1 is too small to tell from none, and taken as none. The fit misses the energies by 0.15 meV per spin, where those energies span 11 meV per spin. So large a misfit could hide weak couplings that matter, so the results are rough. The spins are U 1.0 μB, as their shares of the net moment when all are parallel. Spin–orbit coupling is left out, and the functional describes the f moments of U badly, so what follows may be far from the truth.", "The chief couplings in meV, each with the first atom's number of such neighbours and how their spins lie: U–U −3.49 (2 at 4.19 Å, opposed), +0.13 (4 at 7.12 Å, parallel), −0.52 (8 at 8.26 Å, opposed), −0.76 (2 at 8.38 Å, parallel).", "All of one atom's couplings add up to: U +10.1 meV. In such a sum each counts as positive where it favours this order. In the model, parallel spins lie 11 meV per spin above this order, with the structure held.", "In the model this order is stable against every small turn, so no spiral, canting or other order lies lower.", "In a classical Monte Carlo (UppASD) it orders at 26 K, against 39 K in mean field. The Curie–Weiss temperature is −47 K for these classical spins.", "Magnons, by UppASD's linear spin-wave theory without anisotropy: their band is 24 meV wide, and long waves travel at 13 km/s in the fastest direction and 9.1 in the slowest.", "The remaining notes are on the crystal's structure and ground state.", "The crystal lies 27 meV per atom above another structure of this formula, one from Alexandria in space group P2/c."]}, "run_times": {"this_property": ["r²SCAN+rVV10 single point, 9 runs (spin-polarised): from 10 s (16 atoms, 48 k-points) to 73 s (32 atoms, 30 k-points) on 16 vCPUs, summing to 3.5 min.", "r²SCAN+rVV10 single point, 7 runs (spin-polarised): from 27 s (16 atoms, 48 k-points) to 1.7 min (32 atoms, 24 k-points) on 16 vCPUs, summing to 7.0 min.", "UppASD, classical Heisenberg Monte Carlo temperature scan with the model's ground state and spin waves (2 spins and 16 couplings per cell, supercells of some thousands of spins): 28 s on 16 vCPUs (AMD EPYC).", "Together these used 2.9 vCPU-hours."]}}